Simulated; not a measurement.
{"title": "Infrared bands before and after a step. Co-reactant's ligand exchange, on α-cristobalite SiO₂(101) with 4.9 single silanols per nm²: first RuCp₂ binds at O–H and loses Cp as CpH; and in this step H₂O replaces the grafted group's Cp with OH, releasing CpH, helped by one H₂O from the gas, which passes the proton on", "sort": "co-reactant's ligand exchange", "process": "Steps of this sort occur in a co-reactant's half-cycle of atomic layer deposition. These molecules and this surface are one of many combinations that were calculated for comparison, and need not be a working process.", "equation": "O–Ru(C₅H₅)* + H₂O + H₂O → O–Ru(OH)* + CpH + H₂O", "notation": "A star marks what is bound to the surface. The atoms before a grafted atom count the surface's hydrogens that its ligands have taken, and it may be bonded to more. Cp is cyclopentadienyl. Energies from the gas include the helping molecule's own adsorption.", "surface": "α-cristobalite SiO₂(101) with 4.9 single silanols per nm², carrying the product of O–H* + RuCp₂ → O–Ru(C₅H₅)* + CpH. Its Ru atom is bonded to one O and one OH of the face's own", "molecules": ["RuCp₂, bis(cyclopentadienyl)ruthenium", "H₂O, water", "CpH, cyclopentadiene"], "series": [{"series": "on α-cristobalite SiO₂(101) with 4.9 single silanols per nm²: first M(C₅H₅)₂ binds at O–H and loses Cp as CpH; and in this step H₂O replaces the grafted group's Cp with OH, releasing CpH, helped by one H₂O from the gas, which passes the proton on", "what_changes": "the central atom M", "here": "Ru"}], "method": {"structures": "The slab was cut from the bulk crystal, with two sheets of tetrahedra. Its lowest layers are held at the bulk's places, and their cut bonds are capped with H. Its top was annealed with the learned potential PET-MAD-S 1.6, and r²SCAN+rVV10 then chose among several forms. The cell has r²SCAN+rVV10's own lattice constants. A learned potential (or in a few steps a rule) proposed the step's product, and r²SCAN+rVV10 in our DFT code relaxed it and the surface before the step. Lower forms may exist. The periodic cell is 12.86 by 12.86 Å at 99°, with about 10 Å of vacuum along z. For this record each method relaxed all but the 40 held atoms again, in that same cell, by our quasi-Newton optimiser on VASP's forces, to 0.015 eV/Å unless a doubt says otherwise.", "dft": "Plane-wave PAW DFT in VASP 6.6.1, with a cutoff of 520 eV, the Γ point alone, Gaussian smearing of 0.01 eV, a dipole correction, and no spin unless a note says so. A value is r²SCAN+rVV10's unless it names another method.", "vibrations": "Each method's force constants are from central differences of its forces, at ±0.03 Å, or ±0.015 Å for an H on C, N, O, F or another H. Only the atoms whose positions are listed move: the added and the reacting groups, some other groups whose bond to H the step stretches, shortens or turns, and some of the atoms that hold them. The others are held in place, and atoms that a translation of the slab relates share their constants.", "bands": "A band gathers nearby modes with one assignment, and gives their summed intensity and their mean wavenumber, weighted by the intensities of r²SCAN+rVV10's modes. Another method's modes, and those with every moving H replaced by D, are matched by overlap, and left out where that is poor. Modes under 300 cm⁻¹ aren't given, nor the slab's own, nor most that are dark because like groups move out of phase. A band's coupling is the kinetic energy that the held neighbours would have as free masses, as a share of its own. It's stated from 4%, where the band is less sure, and the band is left out from 8%, or from 30% for a ligand's own motion. Some that are given still lie among the slab's own phonons, and would mix with them.", "assignments": "Our code makes the assignments, by each bond's share of the potential energy and the bends' kinetic energies. Shares are rough for bends, and for bonds in a ring or a bridge, so a name with a share under half is unsure too. “On” lists a group's bonded neighbours, and a dash says nothing of a bond's order. Symmetric and antisymmetric compare a bridge's bonds to like atoms, and otherwise the like bonds of the atom that is named first. A skeletal bend changes the directions of the named atom's bonds to heavy atoms. Its share is scaled down above 1100 cm⁻¹, where such motion is mostly recoil. A group is called hydrogen-bonded if its H points towards a C, N, O or F within 2.2 Å, and weakly so within 2.6 Å. Those limits are 2.3 and 2.9 Å for a heavier chalcogen or halogen, and 1.8 and 2.05 Å for a hydride. A force constant is the Cartesian one between the bond's two atoms, along the bond, and not a valence one.", "intensities": "An intensity is the usual double-harmonic one, per mole of cells, for only the named directions of the field. The normal one is from the slope of the whole cell's dipole, so it includes the slab's screening, and is that for a field in the vacuum. That slope is found from the forces in fields of ±0.1 V/Å in PBEsol, and otherwise from the displacements. The in-plane one sums both directions, from PBEsol's Born charges by perturbation theory, with no dipole correction. These are rough on so few k-points, and what their sum misses zero by is taken off the slab's own heavy atoms. No in-plane one is given for a structure with spin, a gap under 0.5 eV or Born charges that failed our checks, where a band that looks weak may be strong for a field along the surface.", "anharmonicity": "“With anharmonicity” is an estimate for stretches of H, which takes each bond as a Morse oscillator whose exponent is from DFT's forces at ±0.06 Å, with one exponent for all of a carbon's H. It's rough for hydrogen-bonded groups."}, "known_errors": ["Against 27 measured bands of groups on oxides and nitrides, mostly as powders or films, r²SCAN+rVV10's wavenumbers (with anharmonicity for stretches of H, and otherwise harmonic) are a median 1.5% off, or 27 cm⁻¹, with 11 too high. 25 are within 6%, and the worst is 9% off. Of 24 differences of 20 cm⁻¹ or more between like bands, 19 have the right sign, and their median error is 60%. 2 more measured bands couldn't be matched with a calculated one. 1 hadn't finished, and couldn't turn the verdict. That missed our marks, which were a median of 2.5%, nine in ten within 6%, four signs in five, and differences to 50%.", "Intensities weren't checked on surfaces. In 21 measured bands of 8 small gases, r²SCAN+rVV10's are a median 18% off, and lie between 0.7 and 1.6 times the measured ones, which are themselves unsure by 10 to 20%.", "On 10 structures, letting one more shell of atoms move moved the bands above 1200 cm⁻¹ by a median of under 0.1% (at most 0.9%), and moved or split the lower ones by a median 0.7% (at most 7.4%). The former's intensities of over 10 km/mol changed by a median of under 1% (at most 87%).", "On 10 structures, a cutoff of 800 eV with finer grids (or on a metal a finer k-mesh and semicore shells) moved the bands above 1200 cm⁻¹ by a median 0.4% (at most 0.9%), and moved or split the lower ones by a median 0.2% (at most 2.1%). The former's intensities of over 10 km/mol changed by a median 3% (at most 25%).", "Wavenumbers are unscaled, and are for this one structure at rest, with its periodic images moving in phase. Overtones, Fermi resonances, line widths, temperature, other conformers and sites, and coupling to groups that are held are all left out."], "before_the_step": {"moving_atoms": "RuSi₄C₅H₈O₄", "modes_given": "37 of 66", "bands": [{"assignment": "O–H stretch of OH on Ru and Si", "at": "O104", "modes": 1, "harmonic_per_cm": {"r²SCAN+rVV10": 3787, "rev-vdW-DF2": 3664, "PBEsol": 3694}, "with_anharmonicity_per_cm": 3602, "harmonic_with_D_per_cm": 2756, "bond_Å": {"r²SCAN+rVV10": 0.963, "rev-vdW-DF2": 0.974, "PBEsol": 0.973}, "force_constant_eV_per_Å2": 48.7}, {"assignment": "O–H stretch of weakly hydrogen-bonded OH on Si", "at": "O100", "modes": 1, "harmonic_per_cm": {"r²SCAN+rVV10": 3684, "rev-vdW-DF2": 3525, "PBEsol": 3468}, "with_anharmonicity_per_cm": 3484, "harmonic_with_D_per_cm": 2683, "bond_Å": {"r²SCAN+rVV10": 0.969, "rev-vdW-DF2": 0.982, "PBEsol": 0.986}, "force_constant_eV_per_Å2": 46.7, "hydrogen_bond": "2.30 Å from H to O"}, {"assignment": "O–H stretch of hydrogen-bonded OH on Si", "at": "O105", "modes": 1, "harmonic_per_cm": {"r²SCAN+rVV10": 3530, "rev-vdW-DF2": 3370, "PBEsol": 3278}, "with_anharmonicity_per_cm": 3307, "harmonic_with_D_per_cm": 2574, "bond_Å": {"r²SCAN+rVV10": 0.977, "rev-vdW-DF2": 0.99, "PBEsol": 0.996}, "force_constant_eV_per_Å2": 43.5, "hydrogen_bond": "2.10 Å from H to O"}, {"assignment": "C–H stretch of CH on two C and Ru", "at": "C113 C114 C115 C116 C117", "modes": 5, "harmonic_per_cm": {"r²SCAN+rVV10": 3210, "rev-vdW-DF2": 3124, "PBEsol": 3128}, "range_per_cm": [3195, 3223], "with_anharmonicity_per_cm": 3084, "harmonic_with_D_per_cm": 2379, "normal_intensity_km_per_mol": {"r²SCAN+rVV10": 2.8, "rev-vdW-DF2": 3.0, "PBEsol": 4.4}, "in_plane_intensity_km_per_mol": {"PBEsol": 13}, "bond_Å": {"r²SCAN+rVV10": 1.081, "rev-vdW-DF2": 1.09, "PBEsol": 1.092}, "force_constant_eV_per_Å2": 33.7}, {"assignment": "bend of CH on two C and Ru", "at": "C113 C114 C115 C116 C117", "share_percent": 52, "mixed_with": "C–C stretch of CH on two C and Ru (37%)", "modes": 2, "harmonic_per_cm": {"r²SCAN+rVV10": 1413, "rev-vdW-DF2": 1377, "PBEsol": 1378}, "range_per_cm": [1407, 1427], "harmonic_with_D_per_cm": 1293, "normal_intensity_km_per_mol": {"r²SCAN+rVV10": 0.7, "rev-vdW-DF2": 0.7, "PBEsol": 0.7}, "in_plane_intensity_km_per_mol": {"PBEsol": 2.9}}, {"assignment": "C–C stretch of CH on two C and Ru", "at": "C114 C115 C116 C117", "share_percent": 70, "modes": 2, "harmonic_per_cm": {"r²SCAN+rVV10": 1370, "rev-vdW-DF2": 1341, "PBEsol": 1352}, "harmonic_with_D_per_cm": 1343, "normal_intensity_km_per_mol": {"r²SCAN+rVV10": 0.6, "rev-vdW-DF2": 0.7, "PBEsol": 0.4}, "in_plane_intensity_km_per_mol": {"PBEsol": 2.0}, "bond_Å": {"r²SCAN+rVV10": 1.436, "rev-vdW-DF2": 1.442, "PBEsol": 1.44}, "force_constant_eV_per_Å2": 27.5}, {"assignment": "bend of CH on two C and Ru", "at": "C113 C114 C115 C116 C117", "modes": 1, "harmonic_per_cm": {"r²SCAN+rVV10": 1257, "rev-vdW-DF2": 1223, "PBEsol": 1212}, "harmonic_with_D_per_cm": 986, "normal_intensity_km_per_mol": {"r²SCAN+rVV10": 0.0, "rev-vdW-DF2": 0.0, "PBEsol": 0.0}, "in_plane_intensity_km_per_mol": {"PBEsol": 0.1}}, {"assignment": "C–C stretch of CH on two C and Ru", "at": "C114 C115 C116 C117", "share_percent": 63, "modes": 1, "harmonic_per_cm": {"r²SCAN+rVV10": 1119, "rev-vdW-DF2": 1095, "PBEsol": 1106}, "harmonic_with_D_per_cm": 1061, "in_plane_intensity_km_per_mol": {"PBEsol": 1.5}, "bond_Å": {"r²SCAN+rVV10": 1.435, "rev-vdW-DF2": 1.441, "PBEsol": 1.44}, "force_constant_eV_per_Å2": 27.6}, {"assignment": "bend of CH on two C and Ru", "at": "C113 C114 C115 C116 C117", "share_percent": 79, "mixed_with": "C–C stretch of CH on two C and Ru (17%)", "modes": 2, "harmonic_per_cm": {"r²SCAN+rVV10": 1055, "rev-vdW-DF2": 1027, "PBEsol": 1024}, "range_per_cm": [1052, 1057], "normal_intensity_km_per_mol": {"r²SCAN+rVV10": 4.1, "rev-vdW-DF2": 1.6, "PBEsol": 2.5}, "in_plane_intensity_km_per_mol": {"PBEsol": 1.3}}, {"assignment": "bend of OH on Si", "at": "O105", "modes": 1, "harmonic_per_cm": {"r²SCAN+rVV10": 1047, "rev-vdW-DF2": 1037, "PBEsol": 1052}}, {"assignment": "Si–O stretch of O on Ru and Si", "at": "O98", "share_percent": 79, "modes": 1, "harmonic_per_cm": {"r²SCAN+rVV10": 1016, "rev-vdW-DF2": 981, "PBEsol": 990}, "harmonic_with_D_per_cm": 1014, "normal_intensity_km_per_mol": {"r²SCAN+rVV10": 260, "rev-vdW-DF2": 230, "PBEsol": 180}, "bond_Å": {"r²SCAN+rVV10": 1.592, "rev-vdW-DF2": 1.605, "PBEsol": 1.605}, "force_constant_eV_per_Å2": 31.0}, {"assignment": "bend of CH on two C and Ru", "at": "C113 C114 C115 C116 C117", "share_percent": 52, "mixed_with": "C–C stretch of CH on two C and Ru (35%)", "modes": 2, "harmonic_per_cm": {"r²SCAN+rVV10": 990, "rev-vdW-DF2": 963, "PBEsol": 966}, "range_per_cm": [989, 1011], "harmonic_with_D_per_cm": 767, "normal_intensity_km_per_mol": {"r²SCAN+rVV10": 1.2, "rev-vdW-DF2": 26, "PBEsol": 88}, "in_plane_intensity_km_per_mol": {"PBEsol": 41}}, {"assignment": "bend of OH on Si", "at": "O100", "share_percent": 69, "modes": 1, "harmonic_per_cm": {"r²SCAN+rVV10": 989, "rev-vdW-DF2": 984, "PBEsol": 1002}}, {"assignment": "bend of OH on Ru and Si", "at": "O104", "share_percent": 78, "modes": 1, "harmonic_per_cm": {"r²SCAN+rVV10": 973, "rev-vdW-DF2": 956, "PBEsol": 939}}, {"assignment": "Si–O stretch of OH on Si", "at": "O100 O105", "modes": 2, "harmonic_per_cm": {"r²SCAN+rVV10": 919, "rev-vdW-DF2": 887, "PBEsol": 900}, "range_per_cm": [910, 927], "harmonic_with_D_per_cm": 923, "bond_Å": {"r²SCAN+rVV10": 1.629, "rev-vdW-DF2": 1.643, "PBEsol": 1.64}, "force_constant_eV_per_Å2": 26.2}, {"assignment": "Si–O stretch of OH on Ru and Si", "at": "O104", "share_percent": 45, "mixed_with": "bend of CH on two C and Ru (33%)", "modes": 1, "harmonic_per_cm": {"r²SCAN+rVV10": 863, "rev-vdW-DF2": 836, "PBEsol": 838}, "bond_Å": {"r²SCAN+rVV10": 1.66, "rev-vdW-DF2": 1.675, "PBEsol": 1.671}, "force_constant_eV_per_Å2": 21.0}, {"assignment": "bend of CH on two C and Ru", "at": "C113 C114 C115 C116 C117", "share_percent": 72, "mixed_with": "Si–O stretch of OH on Ru and Si (8%)", "modes": 6, "harmonic_per_cm": {"r²SCAN+rVV10": 844, "rev-vdW-DF2": 815, "PBEsol": 819}, "range_per_cm": [818, 903], "harmonic_with_D_per_cm": 655}, {"assignment": "skeletal bend at CH on two C and Ru", "at": "C113 C114", "share_percent": 50, "mixed_with": "bend of CH on two C and Ru (21%); skeletal bend at Ru on five C and two O (20%)", "modes": 1, "harmonic_per_cm": {"r²SCAN+rVV10": 824, "rev-vdW-DF2": 799, "PBEsol": 795}, "normal_intensity_km_per_mol": {"r²SCAN+rVV10": 1.9, "rev-vdW-DF2": 1.3, "PBEsol": 2.3}, "in_plane_intensity_km_per_mol": {"PBEsol": 14}}, {"assignment": "skeletal bend at CH on two C and Ru", "at": "C113 C114 C115 C116", "share_percent": 59, "mixed_with": "antisymmetric Ru–C stretch of CH on two C and Ru (34%)", "modes": 2, "harmonic_per_cm": {"r²SCAN+rVV10": 583, "rev-vdW-DF2": 561, "PBEsol": 567}, "range_per_cm": [577, 587], "harmonic_with_D_per_cm": 518, "normal_intensity_km_per_mol": {"r²SCAN+rVV10": 1.7, "rev-vdW-DF2": 1.8, "PBEsol": 3.2}, "in_plane_intensity_km_per_mol": {"PBEsol": 1.2}}, {"assignment": "antisymmetric Ru–C stretch of CH on two C and Ru", "at": "C113 C115 C116", "share_percent": 70, "mixed_with": "skeletal bend at CH on two C and Ru (15%)", "modes": 1, "harmonic_per_cm": {"r²SCAN+rVV10": 477, "rev-vdW-DF2": 466, "PBEsol": 483}, "harmonic_with_D_per_cm": 447, "normal_intensity_km_per_mol": {"r²SCAN+rVV10": 0.7, "rev-vdW-DF2": 1.6, "PBEsol": 1.3}, "in_plane_intensity_km_per_mol": {"PBEsol": 6.3}, "bond_Å": {"r²SCAN+rVV10": 2.087, "rev-vdW-DF2": 2.096, "PBEsol": 2.079}, "force_constant_eV_per_Å2": 9.7}, {"assignment": "Ru–C stretch of CH on two C and Ru", "at": "C114 C115", "share_percent": 68, "coupling_percent": 15, "modes": 1, "harmonic_per_cm": {"r²SCAN+rVV10": 457, "rev-vdW-DF2": 447, "PBEsol": 463}, "harmonic_with_D_per_cm": 432, "normal_intensity_km_per_mol": {"r²SCAN+rVV10": 0.0, "rev-vdW-DF2": 0.1, "PBEsol": 0.1}, "bond_Å": {"r²SCAN+rVV10": 2.085, "rev-vdW-DF2": 2.093, "PBEsol": 2.075}, "force_constant_eV_per_Å2": 9.7}, {"assignment": "symmetric Ru–C stretch of CH on two C and Ru", "at": "C116 C117", "share_percent": 67, "coupling_percent": 17, "modes": 1, "harmonic_per_cm": {"r²SCAN+rVV10": 433, "rev-vdW-DF2": 421, "PBEsol": 439}, "harmonic_with_D_per_cm": 408, "bond_Å": {"r²SCAN+rVV10": 2.116, "rev-vdW-DF2": 2.126, "PBEsol": 2.102}, "force_constant_eV_per_Å2": 8.6}], "strongest_left_out_for_their_coupling": ["bend of OH on Ru and Si", "torsion of OH on Si", "Ru–O stretch of O on Ru and Si", "Ru–O stretch of OH on Ru and Si"], "agreement": "rev-vdW-DF2's wavenumbers lie a mean 2.7% below r²SCAN+rVV10's, and it agrees on the order of 54 of 55 pairs of bands 20 to 200 cm⁻¹ apart. PBEsol's wavenumbers lie a mean 2.1% below r²SCAN+rVV10's, and it agrees on the order of 54 of 55 pairs of bands 20 to 200 cm⁻¹ apart."}, "after_the_step": {"moving_atoms": "RuSi₄H₄O₅", "modes_given": "14 of 42", "bands": [{"assignment": "O–H stretch of OH on Ru", "at": "O123", "modes": 1, "harmonic_per_cm": {"r²SCAN+rVV10": 3818, "rev-vdW-DF2": 3676, "PBEsol": 3699}, "with_anharmonicity_per_cm": 3629, "harmonic_with_D_per_cm": 2780, "bond_Å": {"r²SCAN+rVV10": 0.961, "rev-vdW-DF2": 0.972, "PBEsol": 0.972}, "force_constant_eV_per_Å2": 50.4}, {"assignment": "O–H stretch of weakly hydrogen-bonded OH on Si", "at": "O100", "modes": 1, "harmonic_per_cm": {"r²SCAN+rVV10": 3757, "rev-vdW-DF2": 3590, "PBEsol": 3547}, "with_anharmonicity_per_cm": 3566, "harmonic_with_D_per_cm": 2736, "bond_Å": {"r²SCAN+rVV10": 0.965, "rev-vdW-DF2": 0.978, "PBEsol": 0.982}, "force_constant_eV_per_Å2": 48.6, "hydrogen_bond": "2.54 Å from H to O"}, {"assignment": "O–H stretch of weakly hydrogen-bonded OH on Si", "at": "O104", "modes": 1, "harmonic_per_cm": {"r²SCAN+rVV10": 3702, "rev-vdW-DF2": 3552, "PBEsol": 3520}, "with_anharmonicity_per_cm": 3505, "harmonic_with_D_per_cm": 2697, "normal_intensity_km_per_mol": {"r²SCAN+rVV10": 0.7, "rev-vdW-DF2": 0.3, "PBEsol": 0.2}, "bond_Å": {"r²SCAN+rVV10": 0.968, "rev-vdW-DF2": 0.98, "PBEsol": 0.983}, "force_constant_eV_per_Å2": 47.5, "hydrogen_bond": "2.40 Å from H to O"}, {"assignment": "O–H stretch of hydrogen-bonded OH on Si", "at": "O105", "modes": 1, "harmonic_per_cm": {"r²SCAN+rVV10": 3307, "rev-vdW-DF2": 3157, "PBEsol": 2898}, "with_anharmonicity_per_cm": 3037, "harmonic_with_D_per_cm": 2414, "bond_Å": {"r²SCAN+rVV10": 0.986, "rev-vdW-DF2": 0.999, "PBEsol": 1.015}, "force_constant_eV_per_Å2": 38.5, "hydrogen_bond": "1.74 Å from H to O"}, {"assignment": "bend of OH on Si", "at": "O105", "modes": 1, "harmonic_per_cm": {"r²SCAN+rVV10": 1087, "rev-vdW-DF2": 1070, "PBEsol": 1121}, "harmonic_with_D_per_cm": 812}, {"assignment": "Si–O stretch of O on Ru and Si", "at": "O98", "share_percent": 79, "modes": 1, "harmonic_per_cm": {"r²SCAN+rVV10": 1037, "rev-vdW-DF2": 1000, "PBEsol": 1008}, "harmonic_with_D_per_cm": 1036, "bond_Å": {"r²SCAN+rVV10": 1.594, "rev-vdW-DF2": 1.611, "PBEsol": 1.608}, "force_constant_eV_per_Å2": 29.5}, {"assignment": "bend of OH on Si", "at": "O104", "share_percent": 73, "modes": 1, "harmonic_per_cm": {"r²SCAN+rVV10": 969, "rev-vdW-DF2": 951, "PBEsol": 950}}, {"assignment": "Si–O stretch of OH on Si", "at": "O100 O105", "share_percent": 65, "mixed_with": "bend of OH on Si (17%); motion of the slab's own bonds (17%)", "modes": 2, "harmonic_per_cm": {"r²SCAN+rVV10": 943, "rev-vdW-DF2": 921, "PBEsol": 948}, "range_per_cm": [943, 958], "harmonic_with_D_per_cm": 939, "bond_Å": {"r²SCAN+rVV10": 1.624, "rev-vdW-DF2": 1.635, "PBEsol": 1.629}, "force_constant_eV_per_Å2": 26.7}, {"assignment": "Si–O stretch of OH on Si", "at": "O100 O104", "share_percent": 63, "mixed_with": "bend of OH on Si (18%); motion of the slab's own bonds (17%)", "modes": 2, "harmonic_per_cm": {"r²SCAN+rVV10": 892, "rev-vdW-DF2": 861, "PBEsol": 873}, "harmonic_with_D_per_cm": 879, "bond_Å": {"r²SCAN+rVV10": 1.635, "rev-vdW-DF2": 1.65, "PBEsol": 1.645}, "force_constant_eV_per_Å2": 25.4}, {"assignment": "torsion of OH on Si", "at": "O105", "modes": 1, "harmonic_per_cm": {"r²SCAN+rVV10": 827, "rev-vdW-DF2": 802, "PBEsol": 898}, "harmonic_with_D_per_cm": 594}, {"assignment": "Ru–O stretch of OH on Ru", "at": "O123", "share_percent": 55, "mixed_with": "Ru–O stretch of O on Ru and Si (26%)", "coupling_percent": 13, "modes": 1, "harmonic_per_cm": {"r²SCAN+rVV10": 620, "rev-vdW-DF2": 604, "PBEsol": 612}, "harmonic_with_D_per_cm": 617, "bond_Å": {"r²SCAN+rVV10": 1.947, "rev-vdW-DF2": 1.947, "PBEsol": 1.941}, "force_constant_eV_per_Å2": 16.4}, {"assignment": "bend of OH on Ru", "at": "O123", "modes": 1, "harmonic_per_cm": {"r²SCAN+rVV10": 600, "rev-vdW-DF2": 582, "PBEsol": 583}, "harmonic_with_D_per_cm": 447}], "strongest_left_out_for_their_coupling": ["Ru–O stretch of OH on Ru", "torsion of OH on Si"], "agreement": "rev-vdW-DF2's wavenumbers lie a mean 3.2% below r²SCAN+rVV10's, and it agrees on the order of 17 of 17 pairs of bands 20 to 200 cm⁻¹ apart. PBEsol's wavenumbers lie a mean 2.1% below r²SCAN+rVV10's, and it agrees on the order of 16 of 17 pairs of bands 20 to 200 cm⁻¹ apart."}, "difference_spectrum": {"about": "r²SCAN+rVV10's harmonic spectrum of the moving groups alone, after the step less before, for a field along the normal, with Gaussian lines 20 cm⁻¹ wide at half height. These are its largest peaks above 1150 cm⁻¹ that come from the bands given, each as the km/mol of one line of the same height. A band that only shifts makes a loss beside a gain, though one of the two can be too low or too weak to be listed. Gases aren't included. Nor are any groups that were held, whose intensities can change by as much or more, as an adsorbate screens or turns them.", "peaks": [{"per_cm": 3818, "mostly": "O–H stretch of OH on Ru"}, {"per_cm": 3788, "mostly": "O–H stretch of OH on Ru and Si"}, {"per_cm": 3757, "mostly": "O–H stretch of weakly hydrogen-bonded OH on Si"}, {"per_cm": 3683, "mostly": "O–H stretch of weakly hydrogen-bonded OH on Si"}, {"per_cm": 3530, "mostly": "O–H stretch of hydrogen-bonded OH on Si"}, {"per_cm": 3307, "mostly": "O–H stretch of hydrogen-bonded OH on Si"}, {"per_cm": 3216, "loss": 1.9, "mostly": "C–H stretch of CH on two C and Ru"}], "held_groups": "By PBEsol's forces in fields of ±0.1 V/Å, and with each bond as a local mode, the held bonds' stretches' summed normal intensity goes from 13 to 24 km/mol for 4 O–H."}, "notes": ["The runs after the step had spin. They started from the moments of our DFT code's search for the lowest electronic state, and r²SCAN+rVV10's held the total moment at 4 μB. No other state was tried in VASP.", "Each run's warm-up is at the atoms' fixed density, where VASP warns that the stress and forces aren't correct. Those forces aren't used."], "run_times": ["r²SCAN+rVV10 relaxation in VASP, after a rough warm-up in PBEsol, 2 runs (114 to 122 atoms): 1,779 to 4,905 s each on 32 vCPUs (AMD EPYC).", "r²SCAN+rVV10 force constants and dipole derivatives by finite differences in VASP, after a rough warm-up in PBEsol, 15 runs (114 to 122 atoms): 1,598 to 38,041 s each on 32 vCPUs (AMD EPYC, Intel Xeon).", "rev-vdW-DF2 relaxation in VASP, after a rough warm-up in PBEsol, 2 runs (114 to 122 atoms): 3,973 to 5,744 s each on 16 vCPUs (AMD EPYC).", "rev-vdW-DF2 force constants and dipole derivatives by finite differences in VASP, after a rough warm-up in PBEsol, 12 runs (114 to 122 atoms): 1,451 to 15,054 s each on 16 vCPUs (AMD EPYC, Intel Xeon).", "PBEsol relaxation in VASP, after a rough warm-up in PBEsol, 2 runs (114 to 122 atoms): 3,576 to 5,149 s each on 16 vCPUs (AMD EPYC).", "PBEsol force constants and dipole derivatives by finite differences in VASP, after a rough warm-up in PBEsol, 12 runs (114 to 122 atoms): 602 to 12,790 s each on 16 vCPUs (AMD EPYC, Intel Xeon).", "PBEsol Born charges by perturbation theory in VASP, after a rough warm-up in PBEsol (122 atoms): 4,242 s on 16 vCPUs (AMD EPYC).", "PBEsol forces in two fields along the normal in VASP, after a rough warm-up in PBEsol, 2 runs (114 to 122 atoms): 579 to 1,446 s each on 16 vCPUs (AMD EPYC, Intel Xeon)."]}